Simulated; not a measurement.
{"fragment": "Al(CH3)F2", "formula": "AlCH3F2", "face": "Al₃Ti(110)", "about": "Part of a network of reactions for the thermal atomic layer deposition of Al3Ti on itself. The slab was cut from the crystal at rev-vdW-DF2's lattice (a = 3.833, c = 8.610 Å), and is 8.1 Å thick, with its lowest 57% of atoms held and Al outermost. In rev-vdW-DF2 it had the lowest surface energy of 23 endings of 9 low-index faces that aren't polar, each in its smallest cell, at chemical potentials midway between those of the film's equilibria with its two neighbouring solids. In rev-vdW-DF2's tests of this slab with Cl, CO and an adatom, a finer k-mesh than the energies' moved an energy of adsorption by up to 0.03 eV (1.9%), a wider cell (where the site was the same) by 0.007 eV (0.5%), and more held layers by 0.07 eV (4.5%), where the percentages are of those energies' mean size.", "method": "Plane-wave PAW DFT. rev-vdW-DF2 made the structures and vibrations, from starts that learned potentials proposed, and r²SCAN+rVV10, optB88-vdW and RPBE are single points on those structures. optB88-vdW is close kin to rev-vdW-DF2, so their agreement shows little, and RPBE has no dispersion, so it binds large fragments too weakly. A star marks what is adsorbed. Each fragment is alone in its cell on a clean face, where a film that grows is crowded and rough. Energies are electronic, with no zero-point energy unless they say so. The slab is Al66Ti18, with its lowest 48 atoms held, in a cell of 1.40 nm² by 25 Å, with a dipole correction. Its k-mesh is 2×2 shifted for structures and 3×3 shifted for energies, which are extrapolated from a Gaussian smearing of 0.2 eV. Each energy had a search for lower electronic states. rev-vdW-DF2's also tested for a magnet, and the other methods have spin only where it found one. Free molecules and solids were relaxed in rev-vdW-DF2 too, in cells and meshes of their own, and each method has one cutoff for them and the slab. Atoms count as bonded within 1.22 times the sum of their covalent radii plus 0.1 Å, and hollows of different stacking aren't told apart. Wavenumbers are with the slab held still, so by the reduced mass the stretch of a bond to one of its atoms is too low, by up to about half where that atom is much the lighter.", "search": "The learned potential PET-MAD relaxed 112 starts, which were made by docking it at random sites. It then tried 64 changes to the lowest. Another learned potential relaxed 144 more starts. DFT relaxed 3 of the proposed structures.", "known_errors": ["Against 9 binding energies of H, O and small molecules on Ru, Rh and Ir, derived from measurements, the mean absolute error was 0.33 eV (29% of the mean size) in rev-vdW-DF2, 0.49 (43%) in r²SCAN+rVV10, 0.33 (29%) in optB88-vdW and 0.29 (25%) in RPBE. In rev-vdW-DF2, all of them were too strong. RPBE's error is mostly that of NH₃ and two alkanes, which it binds too weakly or not at all. In rev-vdW-DF2, 7 differences between them of over 0.2 eV (0.61 on average) were 25% off, and 100% had the right sign. So rev-vdW-DF2 missed our pass mark (0.2 eV and 25%, with differences under 50% off and 85% right in sign). Trends between faces are barely tested. No measured case had a halogen, a precursor or a large ligand, or was on Mo or a compound.", "In all 26 whole reactions that were checked against tabulated enthalpies (of metal halides, carbonyls and RuO₄), all four methods put the way from the gaseous precursor to the film too far uphill, by a mean 1.6 to 1.9 eV a molecule (47% to 57% of the mean size). Their spread doesn't show this error, and how it's shared among the steps is unknown.", "A random 75 early fragments were searched again, about three times as hard and from another seed. In rev-vdW-DF2 that found a state over 0.1 eV lower (3% of a mean formation energy) in 6 of them, by at most 0.8 eV. The larger ones among them had had about 50 to 65 starts on PET-MAD, where later ones have 112."], "first_starts_that_became_something_else_on_PET-MAD": {"AlF2* + CH3*": 3, "Al(CH3)F* + F*": 1}, "adsorption_energy_eV": {"reaction": "Al(CH3)F2(g) → Al(CH3)F2*", "rev-vdW-DF2": -1.85, "r²SCAN+rVV10": -2.11, "optB88-vdW": -1.87, "RPBE": -1.2, "range": "0.91 eV, 52% of their mean size (0.26 eV without RPBE)", "signs": "agree"}, "formation_energy_eV": {"reaction": "Al(solid) + CH4(g) + 2 HF(g) → Al(CH3)F2* + 1.5 H2(g)", "rev-vdW-DF2": -3.9, "r²SCAN+rVV10": -4.13, "optB88-vdW": -4.21, "RPBE": -3.08, "range": "1.13 eV, 30% of their mean size (0.31 eV without RPBE)", "signs": "agree"}, "desorption": {"about": "Whole, by detailed balance with an ideal gas, assuming that every collision sticks with no barrier, on 15 sites a nm². It may react sooner. The adsorbate's atoms vibrate harmonically on a rigid slab, with imaginary modes and those under 50 cm⁻¹ raised to that, which understates the entropy of what is loosely bound.", "°C": [200, 300, 400], "rev-vdW-DF2_zero_point_change_on_adsorbing_eV": 0.0, "free_energy_of_adsorption_at_10_Pa_eV": {"rev-vdW-DF2": [-0.54, -0.28, -0.02], "r²SCAN+rVV10": [-0.8, -0.54, -0.28], "optB88-vdW": [-0.56, -0.3, -0.04], "RPBE": [0.11, 0.37, 0.63]}, "log10_rate_constant_per_s": {"rev-vdW-DF2": [-1.8, 1.4, 3.7], "r²SCAN+rVV10": [-4.6, -0.8, 1.8], "optB88-vdW": [-2.0, 1.3, 3.6], "RPBE": [5.1, 7.2, 8.6], "range": [9.7, 8.0, 6.8], "range_without_RPBE": [2.8, 2.2, 1.9]}}, "in_rev-vdW-DF2": {"bonded": "Al to 4 Al and 1 Ti; F to 1 Al (×2)", "bonds_to_the_slab_Å": {"Al1–Ti(s)": [2.84], "Al1–Al(s)": [2.86, 2.86, 3.06, 3.06], "F6–Al(s)": [1.88], "F7–Al(s)": [1.88]}, "own_bonds_Å": {"Al1–C2": 1.96, "C2–H3": 1.1, "C2–H4": 1.1, "C2–H5": 1.1, "Al1–F6": 1.87, "Al1–F7": 1.87}, "bader_charge_e": -1.01, "bader_charges_e": {"Al1": 1.66, "C2": -0.71, "H3": 0.0, "H4": -0.01, "H5": -0.01, "F6": -0.97, "F7": -0.97}, "work_function_eV": {"clean": 4.3, "with_it": 4.49}, "d_band_centre_of_the_bonded_atoms_when_clean_eV": 1.23, "largest_move_of_a_slab_atom_Å": 0.14, "wavenumbers_cm-1": "35 86 94 113 123 179 186 192 312 355 422 442 625 643 644 1182 1391 1397 2920 2995 2997", "poses_and_their_eV_above_it_on_the_structures_mesh": [["Al to 4 Al and 1 Ti; F to 1 Al (×2)", 0.0], ["Al to 2 Al and 1 Ti; F to 1 Al (×2)", 0.07]], "structure_Å": "Al1 0.00 0.00 1.55; C2 -1.23 0.00 3.08; H3 -0.66 0.01 4.02; H4 -1.90 0.88 3.08; H5 -1.88 -0.89 3.10; F6 1.18 1.41 1.87; F7 1.18 -1.41 1.87; Ti(s) -0.13 0.00 -1.29; Al(s) 1.30 2.12 0.13; Al(s) -1.49 -2.13 -0.07; Al(s) -1.48 2.13 -0.07; Al(s) 1.30 -2.12 0.13"}, "run_times": ["a search for a fragment's poses with the learned potential PET-MAD (91 atoms): 408 s on 16 vCPUs (AMD EPYC).", "relaxations with a learned potential, and not DFT (91 atoms): 23 s on one shared H100.", "rev-vdW-DF2 relaxation of a slab, 4 runs (84 to 91 atoms): 22 to 155 s each on 16 vCPUs (AMD EPYC, Intel Xeon).", "rev-vdW-DF2 single point on a slab, with a search for lower electronic states, 4 runs (84 to 91 atoms): 16 to 228 s each on 16 vCPUs (AMD EPYC).", "r²SCAN+rVV10 single point on a slab, with a search for lower electronic states, 2 runs (84 to 91 atoms): 87 to 193 s each on 16 vCPUs (AMD EPYC, Intel Xeon).", "optB88-vdW single point on a slab, with a search for lower electronic states, 2 runs (84 to 91 atoms): 23 to 53 s each on 16 vCPUs (AMD EPYC).", "RPBE single point on a slab, with a search for lower electronic states, 2 runs (84 to 91 atoms): 21 to 30 s each on 16 vCPUs (AMD EPYC).", "rev-vdW-DF2 force constants of an adsorbate by finite differences in the DFT code, 2 runs (91 atoms): 259 to 263 s each on 16 vCPUs (AMD EPYC, Intel Xeon)."]}